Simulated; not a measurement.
{"formula": "CuNb13O33", "space_group": "C2/m", "property": "infrared spectrum", "method": {"name": "r²SCAN, from the harmonic vibrations at Γ and the Born charges", "program": "dft", "known_error": "In our tests of r²SCAN on 200 measured infrared and Raman lines of 41 crystals, half of the frequencies were within 1.6% and nine in ten within 7%, soft ones worst, but no intensity was compared with a measurement."}, "notes": ["By symmetry, the optical modes are 44Ag + 22Bg, seen in Raman spectra alone; and 24Au + 48Bu, seen in infrared spectra alone.", "Only a few kinds of bond are examined in naming a mode's motion, so it may also stretch others.", "The lines are at their harmonic, transverse frequencies, and a negative one is imaginary. Stability away from Γ wasn't calculated. Intensities are areas, averaged over directions and for a mole of the formula as it's written. A relative one has the largest as 100, and is null where symmetry forbids the line. Brackets give the direction of the field that is absorbed. Only the main shares of the kinetic energy are given.", "The remaining notes are on the crystal's structure and ground state.", "r²SCAN binds monovalent Cu in oxides too weakly against divalent Cu and the metal, by about 0.1 eV for each Cu atom in our test against measurement. So it makes Cu₂O unstable against CuO and Cu, though the real one is stable.", "r²SCAN puts Cu's and Ag's filled d levels too high, so such a compound's gap is typically 0.8 to 1.5 eV too narrow, and can close."], "caution": "Some of these results are doubtful; see the notes after them.", "values": {"infrared_active_lines": 72, "strongest_line_cm-1": null, "as_calculated_for_the_unstable_structure": {"strongest_line_cm-1": 802, "its_intensity_km_per_mol": 11789, "total_intensity_km_per_mol": 107466, "highest_polar_longitudinal_frequency_cm-1": 1003, "lines": [{"frequency_cm-1": -131, "symmetry": "Au (∥ b)", "relative_intensity": 26, "raman_active": false, "kinetic_energy": "Nb 82%, O 18%", "motion": "stretches Nb–O"}, {"frequency_cm-1": -66, "symmetry": "Au (∥ b)", "relative_intensity": 22, "raman_active": false, "kinetic_energy": "Nb 93%"}, {"frequency_cm-1": -65, "symmetry": "Bg", "relative_intensity": null, "raman_active": true, "kinetic_energy": "Nb 95%"}, {"frequency_cm-1": 57, "symmetry": "Ag", "relative_intensity": null, "raman_active": true, "kinetic_energy": "Nb 89%"}, {"frequency_cm-1": 58, "symmetry": "Au (∥ b)", "relative_intensity": 0, "raman_active": false, "kinetic_energy": "Nb 67%, O 21%"}, {"frequency_cm-1": 62, "symmetry": "Bg", "relative_intensity": null, "raman_active": true, "kinetic_energy": "Nb 80%, O 20%"}, {"frequency_cm-1": 67, "symmetry": "Bu (⊥ b)", "relative_intensity": 5, "raman_active": false, "kinetic_energy": "O 69%, Nb 26%"}, {"frequency_cm-1": 70, "symmetry": "Bg", "relative_intensity": null, "raman_active": true, "kinetic_energy": "Nb 81%, O 19%"}, {"frequency_cm-1": 78, "symmetry": "Bu (⊥ b)", "relative_intensity": 0, "raman_active": false, "kinetic_energy": "Nb 73%, O 22%"}, {"frequency_cm-1": 79, "symmetry": "Au (∥ b)", "relative_intensity": 0, "raman_active": false, "kinetic_energy": "Cu 68%, Nb 20%"}, {"frequency_cm-1": 80, "symmetry": "Bu (⊥ b)", "relative_intensity": 12, "raman_active": false, "kinetic_energy": "Nb 62%, O 33%"}, {"frequency_cm-1": 85, "symmetry": "Bg", "relative_intensity": null, "raman_active": true, "kinetic_energy": "Nb 80%, O 20%"}, {"frequency_cm-1": 93, "symmetry": "Ag", "relative_intensity": null, "raman_active": true, "kinetic_energy": "O 75%, Nb 25%"}, {"frequency_cm-1": 97, "symmetry": "Ag", "relative_intensity": null, "raman_active": true, "kinetic_energy": "Nb 53%, O 47%"}, {"frequency_cm-1": 98, "symmetry": "Au (∥ b)", "relative_intensity": 0, "raman_active": false, "kinetic_energy": "Nb 72%, O 26%"}, {"frequency_cm-1": 102, "symmetry": "Au (∥ b)", "relative_intensity": 1, "raman_active": false, "kinetic_energy": "Nb 56%, O 38%"}, {"frequency_cm-1": 105, "symmetry": "Bu (⊥ b)", "relative_intensity": 1, "raman_active": false, "kinetic_energy": "Cu 50%, O 27%, Nb 23%"}, {"frequency_cm-1": 109, "symmetry": "Bu (⊥ b)", "relative_intensity": 15, "raman_active": false, "kinetic_energy": "Nb 55%, O 29%, Cu 16%"}, {"frequency_cm-1": 110, "symmetry": "Au (∥ b)", "relative_intensity": 2, "raman_active": false, "kinetic_energy": "Nb 66%, O 31%"}, {"frequency_cm-1": 119, "symmetry": "Bg", "relative_intensity": null, "raman_active": true, "kinetic_energy": "Nb 90%"}, {"frequency_cm-1": 122, "symmetry": "Bu (⊥ b)", "relative_intensity": 4, "raman_active": false, "kinetic_energy": "O 71%, Cu 17%"}, {"frequency_cm-1": 125, "symmetry": "Ag", "relative_intensity": null, "raman_active": true, "kinetic_energy": "Nb 69%, O 31%"}, {"frequency_cm-1": 130, "symmetry": "Bu (⊥ b)", "relative_intensity": 5, "raman_active": false, "kinetic_energy": "Nb 60%, O 36%"}, {"frequency_cm-1": 131, "symmetry": "Ag", "relative_intensity": null, "raman_active": true, "kinetic_energy": "Nb 56%, O 44%"}, {"frequency_cm-1": 139, "symmetry": "Bu (⊥ b)", "relative_intensity": 2, "raman_active": false, "kinetic_energy": "O 65%, Nb 33%"}, {"frequency_cm-1": 144, "symmetry": "Bg", "relative_intensity": null, "raman_active": true, "kinetic_energy": "Nb 82%, O 18%"}, {"frequency_cm-1": 146, "symmetry": "Au (∥ b)", "relative_intensity": 23, "raman_active": false, "kinetic_energy": "Nb 71%, O 29%"}, {"frequency_cm-1": 153, "symmetry": "Bu (⊥ b)", "relative_intensity": 6, "raman_active": false, "kinetic_energy": "O 78%, Nb 21%"}, {"frequency_cm-1": 155, "symmetry": "Ag", "relative_intensity": null, "raman_active": true, "kinetic_energy": "O 62%, Nb 38%"}, {"frequency_cm-1": 163, "symmetry": "Ag", "relative_intensity": null, "raman_active": true, "kinetic_energy": "Nb 52%, O 48%"}, {"frequency_cm-1": 166, "symmetry": "Bg", "relative_intensity": null, "raman_active": true, "kinetic_energy": "O 63%, Nb 37%"}, {"frequency_cm-1": 171, "symmetry": "Bu (⊥ b)", "relative_intensity": 17, "raman_active": false, "kinetic_energy": "O 76%, Nb 23%"}, {"frequency_cm-1": 179, "symmetry": "Bg", "relative_intensity": null, "raman_active": true, "kinetic_energy": "O 94%"}, {"frequency_cm-1": 180, "symmetry": "Au (∥ b)", "relative_intensity": 1, "raman_active": false, "kinetic_energy": "O 69%, Nb 31%"}, {"frequency_cm-1": 185, "symmetry": "Ag", "relative_intensity": null, "raman_active": true, "kinetic_energy": "O 51%, Nb 49%"}, {"frequency_cm-1": 185, "symmetry": "Bu (⊥ b)", "relative_intensity": 9, "raman_active": false, "kinetic_energy": "Nb 34%, Cu 33%, O 33%"}, {"frequency_cm-1": 186, "symmetry": "Au (∥ b)", "relative_intensity": 55, "raman_active": false, "kinetic_energy": "O 80%, Nb 20%"}, {"frequency_cm-1": 186, "symmetry": "Bu (⊥ b)", "relative_intensity": 0, "raman_active": false, "kinetic_energy": "Nb 49%, O 46%"}, {"frequency_cm-1": 192, "symmetry": "Ag", "relative_intensity": null, "raman_active": true, "kinetic_energy": "O 57%, Nb 43%"}, {"frequency_cm-1": 194, "symmetry": "Bu (⊥ b)", "relative_intensity": 3, "raman_active": false, "kinetic_energy": "O 79%, Nb 20%"}, {"frequency_cm-1": 201, "symmetry": "Ag", "relative_intensity": null, "raman_active": true, "kinetic_energy": "O 70%, Nb 30%"}, {"frequency_cm-1": 208, "symmetry": "Au (∥ b)", "relative_intensity": 18, "raman_active": false, "kinetic_energy": "O 88%"}, {"frequency_cm-1": 215, "symmetry": "Bu (⊥ b)", "relative_intensity": 46, "raman_active": false, "kinetic_energy": "O 74%, Nb 24%"}, {"frequency_cm-1": 215, "symmetry": "Bg", "relative_intensity": null, "raman_active": true, "kinetic_energy": "O 98%"}, {"frequency_cm-1": 220, "symmetry": "Ag", "relative_intensity": null, "raman_active": true, "kinetic_energy": "O 59%, Nb 41%"}, {"frequency_cm-1": 227, "symmetry": "Ag", "relative_intensity": null, "raman_active": true, "kinetic_energy": "O 51%, Nb 49%"}, {"frequency_cm-1": 228, "symmetry": "Bu (⊥ b)", "relative_intensity": 6, "raman_active": false, "kinetic_energy": "O 50%, Nb 50%"}, {"frequency_cm-1": 236, "symmetry": "Bu (⊥ b)", "relative_intensity": 36, "raman_active": false, "kinetic_energy": "O 65%, Nb 35%"}, {"frequency_cm-1": 237, "symmetry": "Ag", "relative_intensity": null, "raman_active": true, "kinetic_energy": "Nb 56%, O 44%"}, {"frequency_cm-1": 239, "symmetry": "Au (∥ b)", "relative_intensity": 7, "raman_active": false, "kinetic_energy": "O 92%"}, {"frequency_cm-1": 242, "symmetry": "Ag", "relative_intensity": null, "raman_active": true, "kinetic_energy": "O 81%, Nb 19%"}, {"frequency_cm-1": 242, "symmetry": "Bg", "relative_intensity": null, "raman_active": true, "kinetic_energy": "O 95%"}, {"frequency_cm-1": 243, "symmetry": "Bu (⊥ b)", "relative_intensity": 7, "raman_active": false, "kinetic_energy": "O 81%, Nb 19%"}, {"frequency_cm-1": 248, "symmetry": "Au (∥ b)", "relative_intensity": 0, "raman_active": false, "kinetic_energy": "O 98%"}, {"frequency_cm-1": 250, "symmetry": "Bg", "relative_intensity": null, "raman_active": true, "kinetic_energy": "O 93%"}, {"frequency_cm-1": 257, "symmetry": "Bg", "relative_intensity": null, "raman_active": true, "kinetic_energy": "O 93%"}, {"frequency_cm-1": 259, "symmetry": "Au (∥ b)", "relative_intensity": 0, "raman_active": false, "kinetic_energy": "O 95%"}, {"frequency_cm-1": 261, "symmetry": "Bu (⊥ b)", "relative_intensity": 3, "raman_active": false, "kinetic_energy": "O 64%, Nb 36%"}, {"frequency_cm-1": 262, "symmetry": "Bg", "relative_intensity": null, "raman_active": true, "kinetic_energy": "O 94%"}, {"frequency_cm-1": 262, "symmetry": "Au (∥ b)", "relative_intensity": 2, "raman_active": false, "kinetic_energy": "O 92%"}, {"frequency_cm-1": 263, "symmetry": "Ag", "relative_intensity": null, "raman_active": true, "kinetic_energy": "O 87%"}, {"frequency_cm-1": 267, "symmetry": "Au (∥ b)", "relative_intensity": 0, "raman_active": false, "kinetic_energy": "O 95%"}, {"frequency_cm-1": 267, "symmetry": "Ag", "relative_intensity": null, "raman_active": true, "kinetic_energy": "O 81%, Nb 19%"}, {"frequency_cm-1": 268, "symmetry": "Bu (⊥ b)", "relative_intensity": 2, "raman_active": false, "kinetic_energy": "O 82%, Nb 17%"}, {"frequency_cm-1": 268, "symmetry": "Bg", "relative_intensity": null, "raman_active": true, "kinetic_energy": "O 98%"}, {"frequency_cm-1": 271, "symmetry": "Bu (⊥ b)", "relative_intensity": 0, "raman_active": false, "kinetic_energy": "O 71%, Nb 23%"}, {"frequency_cm-1": 274, "symmetry": "Ag", "relative_intensity": null, "raman_active": true, "kinetic_energy": "O 58%, Nb 42%"}, {"frequency_cm-1": 278, "symmetry": "Bu (⊥ b)", "relative_intensity": 4, "raman_active": false, "kinetic_energy": "O 66%, Nb 31%"}, {"frequency_cm-1": 280, "symmetry": "Ag", "relative_intensity": null, "raman_active": true, "kinetic_energy": "O 90%"}, {"frequency_cm-1": 280, "symmetry": "Bg", "relative_intensity": null, "raman_active": true, "kinetic_energy": "O 98%"}, {"frequency_cm-1": 284, "symmetry": "Ag", "relative_intensity": null, "raman_active": true, "kinetic_energy": "O 69%, Nb 31%"}, {"frequency_cm-1": 286, "symmetry": "Bu (⊥ b)", "relative_intensity": 0, "raman_active": false, "kinetic_energy": "O 83%, Nb 16%"}, {"frequency_cm-1": 291, "symmetry": "Bu (⊥ b)", "relative_intensity": 6, "raman_active": false, "kinetic_energy": "O 49%, Nb 46%"}, {"frequency_cm-1": 292, "symmetry": "Bg", "relative_intensity": null, "raman_active": true, "kinetic_energy": "O 98%"}, {"frequency_cm-1": 293, "symmetry": "Ag", "relative_intensity": null, "raman_active": true, "kinetic_energy": "Nb 55%, O 45%"}, {"frequency_cm-1": 295, "symmetry": "Au (∥ b)", "relative_intensity": 0, "raman_active": false, "kinetic_energy": "O 99%"}, {"frequency_cm-1": 297, "symmetry": "Ag", "relative_intensity": null, "raman_active": true, "kinetic_energy": "O 61%, Nb 39%"}, {"frequency_cm-1": 300, "symmetry": "Bu (⊥ b)", "relative_intensity": 1, "raman_active": false, "kinetic_energy": "Nb 53%, O 44%"}, {"frequency_cm-1": 301, "symmetry": "Ag", "relative_intensity": null, "raman_active": true, "kinetic_energy": "O 80%, Nb 20%"}, {"frequency_cm-1": 311, "symmetry": "Bu (⊥ b)", "relative_intensity": 4, "raman_active": false, "kinetic_energy": "O 93%"}, {"frequency_cm-1": 316, "symmetry": "Bu (⊥ b)", "relative_intensity": 0, "raman_active": false, "kinetic_energy": "O 54%, Nb 44%"}, {"frequency_cm-1": 317, "symmetry": "Bu (⊥ b)", "relative_intensity": 7, "raman_active": false, "kinetic_energy": "O 57%, Nb 39%"}, {"frequency_cm-1": 325, "symmetry": "Ag", "relative_intensity": null, "raman_active": true, "kinetic_energy": "O 80%, Nb 20%"}, {"frequency_cm-1": 334, "symmetry": "Ag", "relative_intensity": null, "raman_active": true, "kinetic_energy": "O 95%"}, {"frequency_cm-1": 336, "symmetry": "Bu (⊥ b)", "relative_intensity": 0, "raman_active": false, "kinetic_energy": "O 76%, Nb 24%"}, {"frequency_cm-1": 346, "symmetry": "Bu (⊥ b)", "relative_intensity": 4, "raman_active": false, "kinetic_energy": "O 88%"}, {"frequency_cm-1": 348, "symmetry": "Ag", "relative_intensity": null, "raman_active": true, "kinetic_energy": "O 83%, Nb 17%"}, {"frequency_cm-1": 352, "symmetry": "Bu (⊥ b)", "relative_intensity": 7, "raman_active": false, "kinetic_energy": "O 81%, Nb 19%"}, {"frequency_cm-1": 354, "symmetry": "Ag", "relative_intensity": null, "raman_active": true, "kinetic_energy": "O 69%, Nb 31%"}, {"frequency_cm-1": 375, "symmetry": "Ag", "relative_intensity": null, "raman_active": true, "kinetic_energy": "O 96%"}, {"frequency_cm-1": 383, "symmetry": "Bu (⊥ b)", "relative_intensity": 2, "raman_active": false, "kinetic_energy": "O 57%, Nb 43%"}, {"frequency_cm-1": 402, "symmetry": "Ag", "relative_intensity": null, "raman_active": true, "kinetic_energy": "O 73%, Nb 27%"}, {"frequency_cm-1": 417, "symmetry": "Bu (⊥ b)", "relative_intensity": 0, "raman_active": false, "kinetic_energy": "O 78%, Nb 20%"}, {"frequency_cm-1": 420, "symmetry": "Ag", "relative_intensity": null, "raman_active": true, "kinetic_energy": "O 93%"}, {"frequency_cm-1": 425, "symmetry": "Bu (⊥ b)", "relative_intensity": 0, "raman_active": false, "kinetic_energy": "O 55%, Nb 45%"}, {"frequency_cm-1": 435, "symmetry": "Au (∥ b)", "relative_intensity": 11, "raman_active": false, "kinetic_energy": "O 100%", "motion": "stretches Nb–O"}, {"frequency_cm-1": 441, "symmetry": "Bu (⊥ b)", "relative_intensity": 2, "raman_active": false, "kinetic_energy": "O 81%, Nb 19%"}, {"frequency_cm-1": 443, "symmetry": "Bg", "relative_intensity": null, "raman_active": true, "kinetic_energy": "O 100%", "motion": "stretches Nb–O"}, {"frequency_cm-1": 444, "symmetry": "Ag", "relative_intensity": null, "raman_active": true, "kinetic_energy": "O 76%, Nb 24%"}, {"frequency_cm-1": 452, "symmetry": "Bg", "relative_intensity": null, "raman_active": true, "kinetic_energy": "O 95%", "motion": "stretches Nb–O"}, {"frequency_cm-1": 458, "symmetry": "Bu (⊥ b)", "relative_intensity": 2, "raman_active": false, "kinetic_energy": "O 83%, Nb 15%"}, {"frequency_cm-1": 460, "symmetry": "Ag", "relative_intensity": null, "raman_active": true, "kinetic_energy": "O 69%, Nb 31%"}, {"frequency_cm-1": 463, "symmetry": "Bu (⊥ b)", "relative_intensity": 3, "raman_active": false, "kinetic_energy": "O 85%"}, {"frequency_cm-1": 465, "symmetry": "Au (∥ b)", "relative_intensity": 26, "raman_active": false, "kinetic_energy": "O 100%", "motion": "stretches Nb–O"}, {"frequency_cm-1": 469, "symmetry": "Au (∥ b)", "relative_intensity": 47, "raman_active": false, "kinetic_energy": "O 96%", "motion": "stretches Nb–O"}, {"frequency_cm-1": 473, "symmetry": "Ag", "relative_intensity": null, "raman_active": true, "kinetic_energy": "O 89%"}, {"frequency_cm-1": 481, "symmetry": "Ag", "relative_intensity": null, "raman_active": true, "kinetic_energy": "O 71%, Nb 29%"}, {"frequency_cm-1": 491, "symmetry": "Bg", "relative_intensity": null, "raman_active": true, "kinetic_energy": "O 93%", "motion": "stretches Nb–O"}, {"frequency_cm-1": 493, "symmetry": "Bu (⊥ b)", "relative_intensity": 20, "raman_active": false, "kinetic_energy": "O 70%, Nb 30%"}, {"frequency_cm-1": 494, "symmetry": "Au (∥ b)", "relative_intensity": 98, "raman_active": false, "kinetic_energy": "O 94%", "motion": "stretches Nb–O"}, {"frequency_cm-1": 541, "symmetry": "Au (∥ b)", "relative_intensity": 0, "raman_active": false, "kinetic_energy": "O 97%", "motion": "stretches Nb–O"}, {"frequency_cm-1": 543, "symmetry": "Bg", "relative_intensity": null, "raman_active": true, "kinetic_energy": "O 97%", "motion": "stretches Nb–O"}, {"frequency_cm-1": 547, "symmetry": "Ag", "relative_intensity": null, "raman_active": true, "kinetic_energy": "O 92%", "motion": "stretches Nb–O"}, {"frequency_cm-1": 559, "symmetry": "Bu (⊥ b)", "relative_intensity": 78, "raman_active": false, "kinetic_energy": "O 89%", "motion": "stretches Nb–O"}, {"frequency_cm-1": 601, "symmetry": "Au (∥ b)", "relative_intensity": 0, "raman_active": false, "kinetic_energy": "O 99%", "motion": "stretches Nb–O"}, {"frequency_cm-1": 611, "symmetry": "Bg", "relative_intensity": null, "raman_active": true, "kinetic_energy": "O 99%", "motion": "stretches Nb–O"}, {"frequency_cm-1": 618, "symmetry": "Bu (⊥ b)", "relative_intensity": 12, "raman_active": false, "kinetic_energy": "O 88%", "motion": "stretches Nb–O"}, {"frequency_cm-1": 631, "symmetry": "Ag", "relative_intensity": null, "raman_active": true, "kinetic_energy": "O 89%", "motion": "stretches Nb–O"}, {"frequency_cm-1": 638, "symmetry": "Au (∥ b)", "relative_intensity": 0, "raman_active": false, "kinetic_energy": "O 98%", "motion": "stretches Nb–O"}, {"frequency_cm-1": 639, "symmetry": "Bg", "relative_intensity": null, "raman_active": true, "kinetic_energy": "O 98%", "motion": "stretches Nb–O"}, {"frequency_cm-1": 667, "symmetry": "Ag", "relative_intensity": null, "raman_active": true, "kinetic_energy": "O 93%", "motion": "stretches Nb–O"}, {"frequency_cm-1": 670, "symmetry": "Bu (⊥ b)", "relative_intensity": 5, "raman_active": false, "kinetic_energy": "O 85%", "motion": "stretches Nb–O"}, {"frequency_cm-1": 683, "symmetry": "Ag", "relative_intensity": null, "raman_active": true, "kinetic_energy": "O 89%", "motion": "stretches Nb–O"}, {"frequency_cm-1": 693, "symmetry": "Bu (⊥ b)", "relative_intensity": 1, "raman_active": false, "kinetic_energy": "O 82%, Cu 16%", "motion": "stretches Cu–O"}, {"frequency_cm-1": 733, "symmetry": "Bu (⊥ b)", "relative_intensity": 55, "raman_active": false, "kinetic_energy": "O 92%", "motion": "stretches Nb–O"}, {"frequency_cm-1": 758, "symmetry": "Ag", "relative_intensity": null, "raman_active": true, "kinetic_energy": "O 86%", "motion": "stretches Nb–O"}, {"frequency_cm-1": 769, "symmetry": "Bu (⊥ b)", "relative_intensity": 69, "raman_active": false, "kinetic_energy": "O 90%", "motion": "stretches Nb–O"}, {"frequency_cm-1": 802, "symmetry": "Bu (⊥ b)", "relative_intensity": 100, "raman_active": false, "kinetic_energy": "O 95%", "motion": "stretches Nb–O"}, {"frequency_cm-1": 828, "symmetry": "Ag", "relative_intensity": null, "raman_active": true, "kinetic_energy": "O 94%", "motion": "stretches Nb–O"}, {"frequency_cm-1": 883, "symmetry": "Bu (⊥ b)", "relative_intensity": 2, "raman_active": false, "kinetic_energy": "O 94%", "motion": "stretches Nb–O"}, {"frequency_cm-1": 897, "symmetry": "Ag", "relative_intensity": null, "raman_active": true, "kinetic_energy": "O 93%", "motion": "stretches Nb–O"}, {"frequency_cm-1": 922, "symmetry": "Ag", "relative_intensity": null, "raman_active": true, "kinetic_energy": "O 95%", "motion": "stretches Nb–O"}, {"frequency_cm-1": 973, "symmetry": "Bu (⊥ b)", "relative_intensity": 3, "raman_active": false, "kinetic_energy": "O 91%", "motion": "stretches Nb–O"}, {"frequency_cm-1": 986, "symmetry": "Ag", "relative_intensity": null, "raman_active": true, "kinetic_energy": "O 91%", "motion": "stretches Nb–O"}, {"frequency_cm-1": 991, "symmetry": "Ag", "relative_intensity": null, "raman_active": true, "kinetic_energy": "O 92%", "motion": "stretches Nb–O"}, {"frequency_cm-1": 992, "symmetry": "Bu (⊥ b)", "relative_intensity": 0, "raman_active": false, "kinetic_energy": "O 91%", "motion": "stretches Nb–O"}, {"frequency_cm-1": 1001, "symmetry": "Bu (⊥ b)", "relative_intensity": 0, "raman_active": false, "kinetic_energy": "O 93%", "motion": "stretches Nb–O"}, {"frequency_cm-1": 1001, "symmetry": "Ag", "relative_intensity": null, "raman_active": true, "kinetic_energy": "O 91%", "motion": "stretches Nb–O"}]}}, "structure": {"cell": {"a": 22.619, "b": 3.811, "c": 15.502, "beta": 91.55}, "sites": [["Cu", "2a", 0, 0, 0], ["Nb", "2c", 0, 0, 0.5], ["Nb", "4i", 0.0694, 0, 0.7285], ["Nb", "4i", 0.088, 0, 0.1805], ["Nb", "4i", 0.1389, 0, 0.9665], ["Nb", "4i", 0.156, 0, 0.4082], ["Nb", "4i", 0.2242, 0, 0.6384], ["Nb", "4i", 0.2927, 0, 0.8726], ["O", "2d", 0, 0.5, 0.5], ["O", "4i", 0.0125, 0, 0.2116], ["O", "4i", 0.0345, 0, 0.6198], ["O", "4i", 0.0731, 0, 0.0486], ["O", "4i", 0.0825, 0, 0.4531], ["O", "4i", 0.102, 0, 0.8649], ["O", "4i", 0.129, 0, 0.2896], ["O", "4i", 0.1526, 0, 0.6931], ["O", "4i", 0.1821, 0, 0.113], ["O", "4i", 0.1959, 0, 0.5267], ["O", "4i", 0.2235, 0, 0.9307], ["O", "4i", 0.2512, 0, 0.3624], ["O", "4i", 0.2664, 0, 0.7637], ["O", "4i", 0.3201, 0, 0.5989], ["O", "4i", 0.3456, 0, 0.0028], ["O", "4i", 0.3884, 0, 0.8336], ["O", "4i", 0.4294, 0, 0.2536]], "relaxed_in": "r²SCAN", "starting_structure": "a measured one from the Crystallography Open Database"}, "ground_state": {"method": "r²SCAN", "program": "dft", "energy_above_hull_meV_per_atom": 3, "magnetic_order": "none"}, "notes_on_the_results": {"notes": ["The second strongest line, at 494 cm⁻¹, is 98% as strong as the strongest, so a small error could make them change places. No line or strength counts as a value, since the structure is unstable.", "The Born charges, as means over directions and each element's atoms, are 0.46 for Cu, 7.40 for Nb and −2.93 for O. A line's dipole needn't follow from the mean Born charges, since their principal values run from 0.22 to 0.83 for Cu, from 5.40 to 11.11 for Nb and from −8.74 to −0.76 for O.", "An imaginary frequency means that in r²SCAN the crystal would distort along that vibration. Moving the atoms along the vibration at 131i cm⁻¹ would lower the space group to C2."]}, "run_times": {"this_property": ["r²SCAN DFPT Γ-point phonons, permittivity and Born charges with their ground state (47 atoms, 40 k-points, further k-points of its own for the field's response): 9.4 min on 16 vCPUs (AMD EPYC)."]}}